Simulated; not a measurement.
{"film": "amorphous Ga₂O₃", "defect": "one added H", "method": "Plane-wave PAW DFT in VASP 6.6.1, with the potentials In_d, Ga_d_GW, Zn, O and H, at 450 eV, in a periodic amorphous cell of about 72 metal atoms, made self-consistent at the one k-point (¼, ¼, ¼). Each run begins with a rough one in PBEsol, which in a charged cell gives a BRMIX warning, as it starts from neutral atoms. Every run is a single point at a structure that r²SCAN relaxed in our DFT code, in a cell that a learned potential had quenched. A defect's structure is a minimum from a search about one site. It needn't be the lowest there, nor its charge the stable one. The cell has one defect for about 100 O, and a uniform background cancels any charge. Its O are matched to the perfect film's by the least movement, which also names any vacant site, and a distance from the defect is from the nearest of that site and its H. The O K edge is the absorption of X-rays by one O's 1s electron, in the dipole approximation, as the mean of three polarisations. The cell is made self-consistent, without spin, with a whole 1s electron or half of one taken from that O and from the cell, in the meta-GGA r²SCAN or LAK. With that density held, the empty levels are found at four special k-points. A line's energy is its level, plus the cost in total energy of the whole hole in the same functional, plus one constant for each method, which puts crystalline ZnO's highest peak at 537.6 eV, the median of seven published spectra, which span 1.1 eV. Lines are Gaussians, 1 eV wide at half height, and there are no vibrations or excitations of a second electron. Everything is for 528 to 548 eV. The edge is where the cross-section first reaches 0.25 Mb, the mean energy is weighted by it, and a peak is a maximum that stands out by 3% of the highest. An initial-state shift is the depth of r²SCAN's 1s level with no hole, less the mean in the perfect cell. For that, the levels of the half of the atoms that lie furthest from the defect are aligned with the perfect cell's. The O is the hydroxyl's, or at a vacancy the one within 4 Å whose level the vacancy changes most, up or down. It's compared with the O at the same site of the perfect film. A film's spectrum would be the mean over all its O. The initial-state shifts aren't corrected for the charged defect's periodic images or background. In, Ga and Zn count as bonded to O within 2.65, 2.35 and 2.5 Å, and to H within 2.45, 2.2 and 2.25, and H to O within 1.3.", "film's_making": "The film is modelled by 8 cubic, periodic and stoichiometric cells of 180 atoms, with no surface and no hydrogen of their own. A learned potential cooled each from a melt, at 10 K/ps from 1,900 to 700 K, at no pressure. r²SCAN relaxed the cells to zero pressure, though a cube keeps a shear stress of about 1 GPa, and aged them: it put a vacancy (neutral, and +2) or a proton at each O, or a hydride beside each metal atom, relaxed, undid that and relaxed again, and kept any form that was over 0.04 eV lower with no O–O or metal–metal bond. A wider search can still find lower ones. A sputtered or ALD film isn't made so, and its structure may differ.", "known_errors": "At three sites in r²SCAN with a whole hole, a 3×3×3 mesh in place of the four k-points changed the cross-section by 1% on average, and moved the edge and peaks by at most 0.1 eV, though a faint peak can come or go. No larger cell was tried, and no second code has repeated a spectrum.", "lab_check": "Six measured peaks of crystalline β-Ga₂O₃, In₂O₃ and Mg(OH)₂ were compared with our nearest ones. On the scale that we had fixed beforehand, from the highest peaks of ZnO and MgO, r²SCAN's with a whole hole were 1.0 eV off on average, or 30% of the peaks' spacing, which misses our bar of 15%. That matched different peaks of MgO, so after seeing the spectra we set the scale here on ZnO alone. On it the miss is 0.5 eV (15%) with a whole hole in either functional, which is no fresh test. Half a hole does as well on the oxides, but gives no separate first peak in the hydroxide. The heights weren't checked, and we found no measured spectrum of a film like these or of a defect.", "series": "O K edges: added H atoms in amorphous Ga₂O₃", "cell": {"name": "cell 5, site 165", "atoms_with_no_defect": "Ga72 O108", "side_Å": 12.87, "film's_density_g/cm³": 5.26}, "charge": "+1", "hydrogen_is": "a hydroxyl", "atoms_within_4_Å_of_the_defect_or_described_below,_by_their_numbers_in_this_cell,_xyz_in_Å": "H 180: 0.00 0.00 0.00; O 160: -0.25 0.85 -0.41; Ga 22: -1.63 0.32 -1.60; O 115: 1.27 0.23 2.01; O 165: -0.92 -2.18 0.44; O 119: 1.52 -1.90 -0.50; Ga 39: 0.78 1.99 1.56; Ga 69: 1.20 1.70 -1.66; Ga 2: 2.18 -1.20 1.16; O 126: -0.85 -1.26 -2.32; O 86: 2.03 2.04 0.01; Ga 41: -0.06 -2.64 -1.24; O 106: -2.93 -0.41 -0.44; O 95: 1.74 -0.03 -2.61; O 177: -0.93 1.47 2.61; O 163: -0.42 1.34 -2.98; Ga 20: -2.80 -2.17 0.32; O 94: 3.53 -0.45 0.00; O 78: -0.51 3.37 1.11; Ga 71: 2.95 -1.28 -1.60; Ga 42: -0.98 -0.09 3.54; Ga 4: -0.35 -3.15 1.96; O 143: 1.46 -2.72 2.11; Ga 34: 0.07 -0.39 -3.75; O 123: -3.13 2.06 0.47; O 93: -1.39 -1.82 3.09; O 132: 0.38 3.44 -1.70; Ga 6: -2.09 2.67 1.86; Ga 57: 3.74 1.37 0.15", "O": "atom 160", "is": "a hydroxyl's O", "neighbours_(and_how_many_O_each_metal_has)": "Ga at 1.90 Å (5 O), Ga at 2.10 Å (6 O); H at 0.973 Å", "from_the_defect_Å": 0.97, "in_the_perfect_film": "Ga at 1.81 Å (4 O), Ga at 1.94 Å (6 O), Ga at 2.00 Å (6 O)", "moved_from_there_Å": 0.28, "initial-state_shift_in_r²SCAN_eV": 0.8, "of_which_the_change_from_the_perfect_film_eV": 1.53, "absorption_in_the_perfect_film": {"cross-section_in_Mb_at_every_0.5_eV_from_528_eV": {"r²SCAN, whole hole": "0.00 0.00 0.00 0.00 0.00 0.00 0.02 0.06 0.16 0.35 0.60 0.80 0.86 0.89 0.79 0.62 0.58 0.64 0.66 0.65 0.77 0.96 1.09 1.11 1.00 0.79 0.66 0.59 0.47 0.38 0.38 0.43 0.44 0.41 0.36 0.30 0.27 0.26 0.24 0.22 0.24", "r²SCAN, half a hole": "0.00 0.00 0.00 0.00 0.00 0.01 0.03 0.06 0.12 0.22 0.43 0.70 0.91 1.01 0.87 0.64 0.60 0.63 0.59 0.60 0.73 0.91 1.12 1.35 1.37 1.17 1.04 0.89 0.66 0.53 0.51 0.52 0.54 0.53 0.46 0.39 0.36 0.31 0.27 0.27 0.31", "LAK, whole hole": "0.00 0.00 0.00 0.00 0.00 0.00 0.02 0.08 0.19 0.37 0.59 0.75 0.81 0.87 0.78 0.63 0.59 0.65 0.66 0.63 0.74 0.90 1.00 1.04 0.97 0.79 0.64 0.58 0.47 0.37 0.37 0.41 0.43 0.41 0.36 0.29 0.26 0.26 0.24 0.22 0.24"}, "peaks_in_eV_(and_Mb)": {"r²SCAN, whole hole": "534.4 (0.89), 539.3 (1.12), 543.9 (0.44)", "r²SCAN, half a hole": "534.5 (1.01), 539.8 (1.40)", "LAK, whole hole": "534.5 (0.87), 539.4 (1.04), 544.1 (0.43)"}, "edge_eV": {"r²SCAN, whole hole": 532.26, "r²SCAN, half a hole": 532.58, "LAK, whole hole": 532.18}, "mean_energy_eV": {"r²SCAN, whole hole": 538.82, "r²SCAN, half a hole": 539.33, "LAK, whole hole": 538.8}}, "absorption_with_the_defect": {"cross-section_in_Mb_at_every_0.5_eV_from_528_eV": {"r²SCAN, whole hole": "0.00 0.00 0.00 0.00 0.00 0.00 0.00 0.00 0.00 0.00 0.02 0.07 0.19 0.44 0.89 1.44 1.82 1.61 1.16 0.75 0.58 0.61 0.64 0.69 0.85 1.05 1.11 0.94 0.73 0.61 0.51 0.41 0.36 0.35 0.35 0.34 0.30 0.27 0.26 0.24 0.24", "r²SCAN, half a hole": "0.00 0.00 0.00 0.00 0.00 0.00 0.00 0.00 0.00 0.01 0.02 0.06 0.13 0.26 0.52 0.84 0.99 1.03 1.18 1.25 1.05 0.82 0.71 0.76 0.92 1.17 1.41 1.36 1.16 0.99 0.79 0.61 0.51 0.47 0.48 0.46 0.40 0.36 0.31 0.29 0.29", "LAK, whole hole": "0.00 0.00 0.00 0.00 0.00 0.00 0.00 0.00 0.00 0.00 0.02 0.07 0.19 0.44 0.90 1.52 1.88 1.57 1.08 0.70 0.54 0.59 0.64 0.64 0.77 0.96 1.05 0.96 0.75 0.62 0.52 0.41 0.36 0.34 0.34 0.34 0.31 0.28 0.25 0.24 0.23"}, "peaks_in_eV_(and_Mb)": {"r²SCAN, whole hole": "536.0 (1.83), 540.9 (1.11)", "r²SCAN, half a hole": "537.3 (1.26), 541.1 (1.43)", "LAK, whole hole": "536.0 (1.88), 541.0 (1.05)"}, "edge_eV": {"r²SCAN, whole hole": 534.16, "r²SCAN, half a hole": 534.48, "LAK, whole hole": 534.16}, "mean_energy_eV": {"r²SCAN, whole hole": 539.36, "r²SCAN, half a hole": 540.23, "LAK, whole hole": 539.35}}, "change_from_the_perfect_film_eV": {"edge": {"r²SCAN, whole hole": 1.9, "r²SCAN, half a hole": 1.9, "LAK, whole hole": 1.98}, "mean energy": {"r²SCAN, whole hole": 0.54, "r²SCAN, half a hole": 0.9, "LAK, whole hole": 0.54}}, "run_times": ["r²SCAN ground state, with core levels and field gradients, in VASP, 2 runs (180 to 181 atoms): 598 to 764 s each on 16 vCPUs (AMD EPYC).", "r²SCAN single point with a core hole, and its absorption at that density, in VASP, 2 runs (180 to 181 atoms): 2,323 to 2,363 s each on 16 vCPUs (AMD EPYC, Intel Xeon).", "r²SCAN single point with half a core hole, and its absorption at that density, in VASP, 2 runs (180 to 181 atoms): 2,025 to 2,082 s each on 16 vCPUs (AMD EPYC, Intel Xeon).", "LAK single point with a core hole, and its absorption at that density, in VASP, 2 runs (180 to 181 atoms): 2,526 to 2,794 s each on 16 vCPUs (AMD EPYC, Intel Xeon).", "LAK ground state, with core levels and field gradients, in VASP, 2 runs (180 to 181 atoms): 895 to 1,156 s each on 16 vCPUs (AMD EPYC)."]}